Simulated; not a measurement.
{"formula": "SeS2", "space_group": "C2", "property": "phonon spectrum", "method": {"name": "harmonic phonons by finite displacements in r²SCAN+rVV10", "program": "Our DFT code for the forces and phonopy 4.13 for the interpolation, with our own scripts for the force constants and sums", "known_error": "In our tests of r²SCAN, 11 of 136 crystals with a measured structure had an imaginary mode, and in 7 crystals whose lowest mode was at 20i to 73i cm⁻¹, VASP's lay within 9 cm⁻¹ of it."}, "notes": ["The LO–TO splitting is from Born charges and ε∞ found by perturbation theory in our DFT code with r²SCAN.", "The zone's boundary is listed only where a wave doubles the cell.", "A negative frequency is an imaginary one.", "Wavevectors q are in the reciprocal axes of the conventional cell.", "The remaining notes are on the crystal's structure and ground state.", "The gap in r²SCAN+rVV10 is typically 20 to 30% too narrow, by our tests."], "caution": "Some of these results are doubtful; see the notes after them.", "values": {"has_imaginary_modes": true, "most_imaginary_frequency_cm-1": -25, "most_imaginary_at": "q = (1, 1/3, 0)", "highest_frequency_cm-1": 447, "optical_frequencies_at_gamma_cm-1": [122, 207, 216, 300, 367, 438], "frequencies_at_zone_boundary_cm-1": {"q = (1/2, 1/2, 0)": [35, 49, 64, 87, 190, 203, 294, 373, 446], "q = (1/2, 1/2, 1/2)": [37, 64, 95, 116, 173, 206, 286, 354, 431], "q = (1, 0, 1/2)": [39, 48, 110, 119, 173, 206, 289, 349, 438], "q = (1, 0, 0)": [43, 46, 66, 89, 199, 203, 304, 370, 439], "q = (0, 0, 1/2)": [67, 72, 106, 112, 176, 211, 291, 347, 436]}, "dispersion_cm-1": {"(ζ, 0, 0)": {"ζ = 0": [0, 0, 0, 122, 207, 218, 300, 367, 438], "ζ = 1/4*": [15, 18, 25, 117, 206, 216, 301, 368, 438], "ζ = 1/2": [29, 34, 47, 105, 203, 211, 302, 369, 439], "ζ = 3/4*": [40, 44, 61, 93, 200, 205, 304, 370, 439], "ζ = 1": [43, 46, 66, 89, 199, 203, 304, 370, 439]}, "(0, ζ, 0)": {"ζ = 0": [0, 0, 0, 122, 213, 216, 300, 367, 438], "ζ = 1/4*": [-6, 41, 46, 102, 208, 209, 298, 370, 442], "ζ = 1/2": [15, 48, 66, 89, 196, 197, 293, 374, 447], "ζ = 7/12*": [-12, 52, 63, 91, 195, 197, 295, 374, 447], "ζ = 3/4*": [20, 52, 60, 92, 196, 201, 300, 373, 443], "ζ = 1": [43, 46, 66, 89, 199, 203, 304, 370, 439]}, "(0, 0, ζ)": {"ζ = 0": [0, 0, 0, 125, 207, 216, 301, 367, 438], "ζ = 1/24*": [-4, 11, 18, 125, 204, 218, 301, 367, 438], "ζ = 1/8*": [18, 24, 52, 124, 192, 223, 300, 364, 437], "ζ = 1/4*": [40, 45, 87, 126, 173, 224, 298, 356, 436], "ζ = 3/8*": [56, 69, 94, 128, 168, 217, 294, 349, 436], "ζ = 1/2": [67, 72, 106, 112, 176, 211, 291, 347, 436]}}, "density_of_states": {"bin_width_cm-1": 25, "percent_of_modes": [2, 12, 14, 7, 8, 2, 7, 4, 12, 0, 0, 10, 2, 1, 10, 0, 0, 11], "percent_imaginary": 0.1}, "mean_frequency_cm-1": null, "zero_point_energy_meV_per_atom": null, "vibrational_entropy_J_per_K_mol_atoms": null, "isochoric_heat_capacity_J_per_K_mol_atoms": null}, "structure": {"cell": {"a": 7.698, "b": 4.287, "c": 4.612, "beta": 90.78}, "sites": [["Se", "2a", 0, 0, 0], ["S", "4c", 0.0955, 0.3271, 0.3458]], "relaxed_in": "r²SCAN+rVV10", "starting_structure": "a calculated one from the Alexandria database"}, "ground_state": {"method": "r²SCAN+rVV10", "program": "our DFT code", "energy_above_hull_meV_per_atom": 49, "magnetic_order": "none"}, "notes_on_the_results": {"notes": ["The force constants are from frozen waves at 14 distinct wavevectors, on a superlattice that is at least 12 Å across. One more wave was calculated, where the interpolation was imaginary.", "There are imaginary modes at 1 of the 15 wavevectors that were calculated. The lowest calculated mode is 25i cm⁻¹ at q = (1, 1/3, 0). It has 51% of its kinetic energy on Se and 49% on S. So the crystal would probably distort at 0 K, unless zero-point motion prevents it. Heat can make such a structure stable, which harmonic phonons can't show.", "The optical frequencies at Γ are without the shift of the longitudinal modes, which takes none above the highest.", "The sums over the modes don't count as values, since they need every mode to be real. With every imaginary mode taken as a real one of the same size, the sums over the zone give a mean frequency of 196 cm⁻¹, a zero-point energy of 36.5 meV per atom, and at 298 K an entropy of 35.2 and a heat capacity of 22.6 J/(K·mol of atoms). The lowest gap in the spectrum runs from 134 to 156 cm⁻¹.", "The dispersion's lines are in the reciprocal axes of the conventional cell, and run from Γ up to the wave that doubles the primitive cell. A point with * is interpolated, which is least sure for the lowest branches, and can make a real mode imaginary. At ζ = 0 the longitudinal modes have their shift for that direction. Here the interpolation may well make the lowest modes too soft."]}, "run_times": {"this_property": ["Our DFT code, r²SCAN+rVV10 single point, 58 runs: from 11 s (3 atoms, 384 k-points) to 30 s (6 atoms, 192 k-points) on 4 vCPUs (AMD EPYC), summing to 20 min.", "Our DFT code, r²SCAN+rVV10 single point, 56 runs (12 atoms, 96 k-points): 9 to 20 s each on 16 vCPUs, summing to 12 min.", "Our DFT code, r²SCAN DFPT permittivity and Born charges with their ground state (3 atoms, 200 k-points, further k-points of its own for the field's response): 39 s on 4 vCPUs (AMD EPYC).", "phonopy, phonon spectrum and thermal properties from given force constants (3 atoms): 2 s on 4 vCPUs (AMD EPYC).", "phonopy, phonon density of states from given force constants (3 atoms): 2 s on 4 vCPUs (AMD EPYC).", "phonopy, phonon dispersion from given force constants (3 atoms): 1 s on 4 vCPUs (AMD EPYC).", "Together these used 4.7 vCPU-hours."]}}